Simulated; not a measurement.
{"material": "amorphous B₀.₉Ti₀.₁O₁.₅₅ on GaAs", "family": "amorphous insulators on silicon, germanium and other cubic channels", "design": {"channel": "GaAs", "host": "B", "guest": "Ti", "share": 0.1, "nitrogen": 0}, "what": "one cell of amorphous B₀.₉Ti₀.₁O₁.₅₅", "formula": "Ti5B46O79", "method": "Quenched from the melt with the learned potential PET-MAD, which also gave the vibrations, and relaxed with its cell in r²SCAN (our DFT code). The gap with vibrations is from one snapshot, so its difference from the gap at rest is noisy. A gap is at Γ. It passes over one filled level for every 20 anions, and up to as many empty ones that are spread over fewer than ten atoms. The optical permittivity is from r²SCAN in VASP.", "check_against_measurements": {"summary": "This method failed its check, against internal photoemission from one group on 12 channels and photoemission from seven groups on silicon. Between channels, a change in the insulator's conduction edge over the channel's valence edge was 0.68 eV off (root mean square), where 0.5 was allowed and predicting no change gives 0.70. A change of insulator was 0.69 eV off for electrons, against 0.64, and 0.87 for holes, against 0.92. Without silica, both were about twice as far off as predicting no change. Against internal photoemission, the conduction edges of insulators other than silica lay 0.5 eV too low on silicon, on average, and 0.5 eV too high on germanium. Barriers for holes were 0.7 eV too high on average, and Al₂O₃'s and HfO₂'s on silicon 0.9 to 2.3 eV too high. Nine of the alloy channels weren't compared, SiGe among them. The channel's gap, which the barrier for electrons subtracts, is unchecked, as are the density, the permittivity and the bonds.", "properties": {}}, "caveats": ["By our own rule, a cell is partly crystallised if its cations' strongest Bragg peak is over half a perfect crystal's. Glassy ones have 0.15 to 0.4 of it, and some lie between.", "The hybrid's gaps of these glasses can miss those of real films by about 2 eV either way. Silica's is 9.9 eV against a measured 8.9 (Afanas'ev and Stesmans, 2000)."], "quench_ps": 13.8, "partly_crystallised": false, "density_g_cm3": 1.645, "optical_permittivity_zz": 2.115, "gap_ev": {"r2scan": 4.703, "hse06": 6.081, "dielectric_dependent_pbe0": 9.354, "dielectric_dependent_pbe0_with_vibrations": 8.948}, "cations": {"B": {"anions_around": 2.978, "median_bond_angstrom": 1.367}, "Ti": {"anions_around": 4.4, "median_bond_angstrom": 1.821}}, "largest_force_left_ev_angstrom": 0.035, "structure_from_learned_potential": {"lattice_angstrom": [[12.313, 0.0, 0.0], [0.0, 12.313, 0.0], [0.0, 0.0, 12.313]], "sites_fractional": [["O", 0.8131, 0.6059, 0.1979], ["O", 0.2568, 0.2441, 0.9854], ["O", 0.6152, 0.8379, 0.9846], ["O", 0.8473, 0.8745, 0.7506], ["B", 0.9675, 0.8349, 0.0164], ["O", 0.1663, 0.0535, 0.2696], ["O", 0.0281, 0.1475, 0.9619], ["O", 0.128, 0.4992, 0.8965], ["O", 0.6501, 0.8676, 0.1738], ["B", 0.9848, 0.8946, 0.1985], ["O", 0.6575, 0.7217, 0.4815], ["B", 0.5202, 0.5874, 0.2547], ["Ti", 0.8517, 0.381, 0.8708], ["B", 0.5129, 0.8681, 0.9548], ["B", 0.8722, 0.907, 0.8556], ["B", 0.3487, 0.4777, 0.713], ["O", 0.409, 0.5722, 0.7185], ["O", 0.3954, 0.1112, 0.9948], ["B", 0.6207, 0.3846, 0.8872], ["B", 0.0865, 0.8714, 0.4844], ["O", 0.3421, 0.0149, 0.5513], ["O", 0.1697, 0.041, 0.6591], ["O", 0.6455, 0.0574, 0.2079], ["O", 0.1551, 0.9942, 0.8496], ["B", 0.5425, 0.1858, 0.5291], ["B", 0.2973, 0.1454, 0.0258], ["O", 0.4758, 0.5467, 0.3493], ["O", 0.5721, 0.261, 0.4535], ["O", 0.0105, 0.79, 0.2296], ["O", 0.457, 0.1605, 0.7997], ["O", 0.2935, 0.3207, 0.3239], ["B", 0.7101, 0.014, 0.8721], ["O", 0.9886, 0.7306, 0.0477], ["O", 0.6033, 0.2361, 0.2631], ["Ti", 0.3381, 0.7369, 0.7491], ["B", 0.1588, 0.1014, 0.1694], ["O", 0.8008, 0.5062, 0.4477], ["B", 0.1284, 0.0566, 0.7626], ["O", 0.6189, 0.4991, 0.4739], ["O", 0.0656, 0.42, 0.0649], ["B", 0.2129, 0.8995, 0.8563], ["B", 0.7095, 0.4509, 0.4216], ["O", 0.4269, 0.8615, 0.0242], ["O", 0.244, 0.648, 0.3197], ["O", 0.2748, 0.4877, 0.2298], ["O", 0.3131, 0.6902, 0.8889], ["B", 0.0002, 0.1797, 0.859], ["O", 0.5164, 0.9712, 0.6689], ["B", 0.9683, 0.7336, 0.5502], ["O", 0.6136, 0.4638, 0.807], ["O", 0.002, 0.6018, 0.1895], ["O", 0.5646, 0.8901, 0.5003], ["B", 0.4175, 0.8847, 0.1346], ["O", 0.331, 0.3265, 0.1382], ["B", 0.3005, 0.3784, 0.2293], ["O", 0.2786, 0.4534, 0.7929], ["O", 0.4536, 0.6303, 0.1786], ["B", 0.3102, 0.316, 0.6044], ["O", 0.3565, 0.4163, 0.6226], ["O", 0.7981, 0.443, 0.7492], ["B", 0.6396, 0.8169, 0.5324], ["B", 0.2338, 0.4648, 0.8924], ["O", 0.6881, 0.5793, 0.6716], ["O", 0.9502, 0.8527, 0.908], ["O", 0.2407, 0.0829, 0.0982], ["O", 0.2339, 0.6864, 0.6594], ["O", 0.6826, 0.6961, 0.0935], ["B", 0.2497, 0.738, 0.9664], ["B", 0.5389, 0.9823, 0.5582], ["O", 0.9917, 0.9751, 0.2722], ["O", 0.9019, 0.437, 0.1737], ["B", 0.7455, 0.8833, 0.711], ["B", 0.458, 0.6316, 0.6343], ["O", 0.5579, 0.0777, 0.5076], ["O", 0.9839, 0.8278, 0.4916], ["O", 0.7099, 0.8433, 0.6189], ["B", 0.5927, 0.9646, 0.1867], ["Ti", 0.7467, 0.6144, 0.539], ["O", 0.2324, 0.477, 0.4198], ["B", 0.9055, 0.5467, 0.1881], ["B", 0.6478, 0.8, 0.087], ["B", 0.6047, 0.1605, 0.1827], ["O", 0.111, 0.9615, 0.4259], ["O", 0.2569, 0.3026, 0.5085], ["O", 0.482, 0.9621, 0.1802], ["O", 0.671, 0.9417, 0.7812], ["Ti", 0.3132, 0.6836, 0.1896], ["O", 0.346, 0.8273, 0.1956], ["O", 0.1967, 0.8355, 0.9466], ["O", 0.2876, 0.4355, 0.9849], ["B", 0.0132, 0.1961, 0.0599], ["B", 0.7074, 0.6275, 0.1781], ["O", 0.0532, 0.6835, 0.6016], ["B", 0.9689, 0.3789, 0.1087], ["B", 0.0476, 0.4698, 0.9661], ["O", 0.4662, 0.5945, 0.5322], ["O", 0.4927, 0.9004, 0.8487], ["O", 0.7048, 0.3609, 0.3609], ["B", 0.5206, 0.546, 0.4511], ["O", 0.9412, 0.4811, 0.9345], ["B", 0.2604, 0.3681, 0.419], ["O", 0.0498, 0.1333, 0.7708], ["O", 0.0711, 0.1665, 0.1489], ["O", 0.5715, 0.1861, 0.0831], ["O", 0.2806, 0.8704, 0.7738], ["O", 0.1701, 0.8249, 0.5421], ["O", 0.9576, 0.9161, 0.0919], ["O", 0.8133, 0.9899, 0.9024], ["O", 0.9255, 0.258, 0.8383], ["B", 0.6995, 0.4958, 0.7432], ["B", 0.0017, 0.7075, 0.1561], ["B", 0.551, 0.9384, 0.764], ["O", 0.6311, 0.5824, 0.2444], ["B", 0.2593, 0.0253, 0.6049], ["O", 0.7208, 0.3654, 0.9352], ["O", 0.6421, 0.0868, 0.9046], ["O", 0.2354, 0.6874, 0.0647], ["O", 0.9372, 0.2776, 0.0758], ["O", 0.5327, 0.3256, 0.9141], ["O", 0.4676, 0.7374, 0.6657], ["O", 0.3236, 0.2338, 0.6777], ["O", 0.8695, 0.6878, 0.5588], ["B", 0.4296, 0.2027, 0.7045], ["B", 0.2911, 0.3376, 0.0342], ["O", 0.5061, 0.2242, 0.6249], ["Ti", 0.5189, 0.1782, 0.9408], ["B", 0.1533, 0.7311, 0.5999], ["B", 0.2483, 0.5383, 0.328], ["B", 0.6264, 0.2806, 0.3592], ["B", 0.0882, 0.9983, 0.3246]]}, "structure_after_r2scan": {"lattice_angstrom": [[13.547, 0.138, 0.642], [0.138, 12.397, 0.395], [0.642, 0.395, 12.072]], "sites_fractional": [["O", 0.7608, 0.5588, 0.1343], ["O", 0.3124, 0.2842, 0.9901], ["O", 0.5757, 0.8341, 0.9659], ["O", 0.84, 0.8633, 0.7494], ["B", 0.9416, 0.8417, 0.0148], ["O", 0.2058, 0.0487, 0.259], ["O", 0.0726, 0.1832, 0.9815], ["O", 0.1205, 0.5334, 0.9199], ["O", 0.6219, 0.8426, 0.152], ["B", 0.0284, 0.8638, 0.1724], ["O", 0.7006, 0.7301, 0.4637], ["B", 0.5124, 0.6218, 0.2665], ["Ti", 0.8837, 0.4081, 0.8704], ["B", 0.4855, 0.8796, 0.9463], ["B", 0.8472, 0.8995, 0.8529], ["B", 0.3241, 0.4719, 0.7392], ["O", 0.3688, 0.5713, 0.7284], ["O", 0.4413, 0.1541, 0.9819], ["B", 0.6766, 0.377, 0.8677], ["B", 0.104, 0.8478, 0.4688], ["O", 0.3142, 0.0295, 0.5578], ["O", 0.1467, 0.043, 0.668], ["O", 0.6439, 0.0151, 0.215], ["O", 0.1468, 0.9986, 0.8655], ["B", 0.5288, 0.1704, 0.5191], ["B", 0.3484, 0.1838, 0.0231], ["O", 0.4777, 0.6051, 0.3772], ["O", 0.5668, 0.2567, 0.4532], ["O", 0.0058, 0.7593, 0.2107], ["O", 0.4057, 0.071, 0.7593], ["O", 0.271, 0.3376, 0.3571], ["B", 0.6984, 0.0038, 0.8405], ["O", 0.9094, 0.742, 0.0588], ["O", 0.6495, 0.1833, 0.2918], ["Ti", 0.2901, 0.7306, 0.7475], ["B", 0.2109, 0.1174, 0.1666], ["O", 0.7675, 0.5132, 0.3836], ["B", 0.1186, 0.0628, 0.7789], ["O", 0.6004, 0.4867, 0.4508], ["O", 0.0425, 0.436, 0.078], ["B", 0.2012, 0.9041, 0.8684], ["B", 0.6834, 0.453, 0.3882], ["O", 0.4103, 0.8847, 0.0311], ["O", 0.2501, 0.6674, 0.3515], ["O", 0.2831, 0.5101, 0.2619], ["O", 0.2922, 0.6931, 0.8984], ["B", 0.0285, 0.2058, 0.8859], ["O", 0.5034, 0.9431, 0.6515], ["B", 0.9908, 0.7035, 0.5051], ["O", 0.674, 0.4407, 0.7706], ["O", 0.915, 0.6009, 0.2005], ["O", 0.6078, 0.8881, 0.4995], ["B", 0.412, 0.9043, 0.1413], ["O", 0.3163, 0.3485, 0.1657], ["B", 0.2895, 0.3994, 0.2598], ["O", 0.2585, 0.4497, 0.8281], ["O", 0.4482, 0.6621, 0.194], ["B", 0.2954, 0.3108, 0.638], ["O", 0.3435, 0.4025, 0.6584], ["O", 0.8502, 0.4579, 0.7352], ["B", 0.6819, 0.8194, 0.5238], ["B", 0.212, 0.4848, 0.9243], ["O", 0.7425, 0.5525, 0.6195], ["O", 0.9268, 0.8718, 0.9075], ["O", 0.296, 0.1129, 0.0959], ["O", 0.182, 0.6746, 0.6955], ["O", 0.6534, 0.686, 0.0549], ["B", 0.2505, 0.7486, 0.9856], ["B", 0.556, 0.9692, 0.5531], ["O", 0.0851, 0.9274, 0.2244], ["O", 0.8765, 0.4206, 0.167], ["B", 0.757, 0.8889, 0.6951], ["B", 0.4239, 0.6283, 0.6388], ["O", 0.5651, 0.0694, 0.5002], ["O", 0.0189, 0.7991, 0.4474], ["O", 0.7451, 0.8343, 0.6045], ["B", 0.5832, 0.9421, 0.1799], ["Ti", 0.7827, 0.6139, 0.4847], ["O", 0.2357, 0.4946, 0.4588], ["B", 0.8496, 0.528, 0.1685], ["B", 0.6141, 0.7876, 0.0593], ["B", 0.6331, 0.1257, 0.2056], ["O", 0.1427, 0.9339, 0.406], ["O", 0.2404, 0.3148, 0.5497], ["O", 0.485, 0.966, 0.175], ["O", 0.6913, 0.9667, 0.7362], ["Ti", 0.3191, 0.7133, 0.2152], ["O", 0.3428, 0.8559, 0.2174], ["O", 0.1995, 0.8454, 0.9687], ["O", 0.2491, 0.4603, 0.024], ["B", 0.0612, 0.2139, 0.0884], ["B", 0.6748, 0.6156, 0.1416], ["O", 0.046, 0.6595, 0.587], ["B", 0.9641, 0.3752, 0.1293], ["B", 0.0364, 0.4959, 0.98], ["O", 0.4895, 0.5761, 0.5707], ["O", 0.4686, 0.9099, 0.8412], ["O", 0.6874, 0.3572, 0.3383], ["B", 0.5246, 0.5579, 0.4643], ["O", 0.9465, 0.5104, 0.9376], ["B", 0.2484, 0.3836, 0.4569], ["O", 0.0549, 0.1478, 0.7945], ["O", 0.1341, 0.1895, 0.1551], ["O", 0.6095, 0.1745, 0.1065], ["O", 0.2533, 0.8697, 0.7742], ["O", 0.1527, 0.8111, 0.5584], ["O", 0.992, 0.9063, 0.0759], ["O", 0.7746, 0.9664, 0.9005], ["O", 0.962, 0.2886, 0.8744], ["B", 0.756, 0.4841, 0.7087], ["B", 0.9421, 0.7006, 0.1575], ["B", 0.4599, 0.9774, 0.7489], ["O", 0.6093, 0.5953, 0.2345], ["B", 0.2328, 0.0309, 0.611], ["O", 0.7583, 0.3759, 0.9269], ["O", 0.6327, 0.0779, 0.8825], ["O", 0.2552, 0.7068, 0.0927], ["O", 0.9771, 0.2663, 0.1333], ["O", 0.598, 0.313, 0.9029], ["O", 0.4006, 0.7347, 0.6412], ["O", 0.3046, 0.2161, 0.7019], ["O", 0.9096, 0.6526, 0.4794], ["B", 0.39, 0.1547, 0.6836], ["B", 0.2928, 0.3663, 0.0582], ["O", 0.4582, 0.1954, 0.6016], ["Ti", 0.5717, 0.18, 0.9684], ["B", 0.1264, 0.7138, 0.6142], ["B", 0.2543, 0.5583, 0.3618], ["B", 0.6334, 0.2653, 0.3604], ["B", 0.1427, 0.9684, 0.2968]]}, "run_times": ["r²SCAN and HSE06 on the channel's crystal in our DFT code (8 atoms): 46 s on 16 vCPUs (Intel Xeon).", "melt, quench and vibrations of the glass with PET-MAD, 6 runs (130 atoms): 2,050 to 2,421 s each on 4 vCPUs (Intel Xeon).", "r²SCAN relaxation of the glass in our DFT code, 6 runs (130 atoms): 234 to 874 s each on 16 vCPUs (AMD EPYC).", "levels of the glass in our DFT code, once with HSE06 and twice with dielectric-dependent PBE0, 6 runs (130 atoms): 256 to 439 s each on 16 vCPUs (AMD EPYC).", "melt and quench of the insulator on the channel with PET-MAD, 10 runs (258 atoms): 998 to 2,113 s each on 16 vCPUs (AMD EPYC, Intel Xeon).", "r²SCAN relaxation of the stack in our DFT code, 10 runs (258 atoms): 257 to 574 s each on 16 vCPUs (AMD EPYC, Intel Xeon)."]}